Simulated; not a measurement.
{"formula": "C20H24N2O10", "space_group": "P-1", "property": "band gap", "method": {"name": "HSE06, without phonons or spin–orbit coupling, but for the values that name the coupling", "program": "dft", "known_error": ""}, "notes": ["HSE06's band edges were sought on its k-mesh, at points where the ground state's bands lie at or near their edges, and where its own levels pointed to a narrower gap. So a place that symmetry doesn't fix is usually taken from those bands, and is only rough.", "Coordinates of k are in the reciprocal axes of the conventional cell."], "caution": "The crystal's structure or ground state is in some doubt; see the notes after the results.", "values": {"band_gap_eV": 3.08, "gap_type": "indirect", "valence_top_at": "Γ", "conduction_bottom_at": "zone-boundary point k = (0.5, 0, −0.5)", "least_direct_gap_eV": 3.55, "least_direct_gap_at": "near k = (0.14, 0.22, 0.08)", "band_gap_with_spin_orbit_eV": 3.08}, "structure": {"cell": {"a": 5.902, "b": 8.121, "c": 9.7, "alpha": 91.96, "beta": 95.1, "gamma": 89.95}, "sites": [["C", "2i", 0.0251, 0.2836, 0.1135], ["C", "2i", 0.0737, 0.8088, 0.1481], ["C", "2i", 0.065, 0.2792, 0.9714], ["C", "2i", 0.1756, 0.3754, 0.2053], ["C", "2i", 0.1643, 0.7957, 0.8183], ["C", "2i", 0.2502, 0.3662, 0.9314], ["C", "2i", 0.2835, 0.0766, 0.4682], ["C", "2i", 0.3615, 0.457, 0.1636], ["C", "2i", 0.4032, 0.455, 0.024], ["C", "2i", 0.4163, 0.1041, 0.6071], ["H", "2i", 0.1421, 0.3844, 0.313], ["H", "2i", 0.1991, 0.5505, 0.5959], ["H", "2i", 0.1722, 0.9693, 0.4674], ["H", "2i", 0.1819, 0.1849, 0.4429], ["H", "2i", 0.2569, 0.9204, -0.0062], ["H", "2i", 0.2681, 0.3633, 0.8213], ["H", "2i", 0.3461, 0.0123, 0.2632], ["H", "2i", 0.3406, 0.5393, 0.4728], ["H", "2i", 0.2993, 0.1229, 0.6868], ["H", "2i", 0.4719, 0.5234, 0.2415], ["H", "2i", 0.4699, 0.7899, 0.3913], ["H", "2i", 0.4524, 0.8609, 0.6566], ["O", "2i", 0.0445, 0.7753, 0.2683], ["O", "2i", 0.1931, 0.7562, 0.6959], ["O", "2i", 0.2162, 0.921, 0.1199], ["O", "2i", 0.2776, 0.4713, 0.5396], ["O", "2i", 0.2938, 0.9059, 0.8835], ["N", "2i", 0.4392, 0.0416, 0.3584]], "relaxed_in": "r²SCAN+rVV10", "starting_structure": "a measured one from the Crystallography Open Database"}, "ground_state": {"method": "r²SCAN+rVV10", "program": "dft", "energy_above_hull_meV_per_atom": 153, "band_gap_eV": 2.45, "magnetic_order": "none"}, "notes_on_the_results": {"notes": ["Spin–orbit coupling doesn't change the gap in r²SCAN on this structure, and so is taken not to change HSE06's.", "The remaining notes are on the crystal's structure and ground state.", "The crystal's relaxation moved far from the starting structure.", "Its volume ends 7% smaller than in the measured structure from which it began. The calculation leaves out thermal and zero-point expansion."]}, "run_times": {"this_property": ["HSE06 single point with band energies (56 atoms, 24 k-points, bands at 5 k-points): 32 s on 32 vCPUs (AMD EPYC).", "r²SCAN single point, 2 runs (56 atoms): 7 s (24 k-points) and 17 s (90 k-points) on 16 vCPUs (AMD EPYC).", "r²SCAN single point with band energies, 3 runs (56 atoms, 24 k-points): from 9 s (bands at 15 k-points) to 16 s (bands at 113 k-points) on 16 vCPUs (AMD EPYC), summing to 37 s.", "r²SCAN+SOC single point with band energies (56 atoms, 24 k-points, with a search for the band edges over many further k-points): 20 s on 16 vCPUs (AMD EPYC).", "Together these used 39 vCPU-minutes.", "Of these, the runs added for a study of the band edges with spin–orbit coupling (methods run: r²SCAN, r²SCAN+SOC) used 22 vCPU-minutes.", "A calculation may also rest on runs that weren't added for it."]}}